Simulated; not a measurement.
{"material": "amorphous SiO₂/largely crystalline HfO₂ with an oxide layer of Ca, at 3.6×10¹⁴ cations/cm²", "family": "thinner and thicker dipole layers between amorphous silica and largely crystalline hafnia", "design": {"dopant": "Ca", "codopant": null, "share": 50, "cations": 4}, "added_cations_1e14_per_cm2": {"Ca": 3.63}, "method": "Learned potentials made this structure. NEP89 quenched the two films, and PET-MAD relaxed them, and then, with every mass set to 25 u, melted the middle of the stack at 5000 K, held it at 3200 K for 4.5 ps, cooled it to 1400 K in 9 ps and then to 100 K, and relaxed it. r²SCAN at 500 eV (PAW, Γ point, dipole correction) then relaxed it for up to 12 steps, towards 0.12 eV/Å. Atoms tagged 0 stayed where the potentials put them, and those tagged 2 moved as one body. The undoped stacks' and crystalline oxides' values were calculated beforehand in the DFT code, with the same PAW files. A threshold shift is the vacuum step of a blank, which is the same stack with a layer of HfO₂, less this stack's. The blank's layer has as many cations as this one. What HSE06 adds to the blank is taken from a blank with eight. No cell was tested for whether bonds still join the silica to the hafnia.", "check_against_measurements": "At this dose the method failed its check. With La, Al and Y, mean shifts from the blank were 0.165 V off, where predicting no shift gives 0.166, though the three came out in the measured order. From the stack with no layer, which wasn't the check's zero, they were 0.05 V off. The measured values were interpolated or scaled from other doses, and the other elements and quantities are unchecked at this one. No measured shift was compared for Ca.", "limits": "There is no silicon channel, gate metal or fixed charge, and the layer was put at the interface by hand. The potentials have no explicit long-range electrostatics. PET-MAD's energies favour large dipoles more than r²SCAN's do, so it probably exaggerates differences between layers. The slab's free faces can set its gap. The melt's height is fixed by an assumed volume for each oxide, which the added thickness mostly repeats.", "note": "This is one small glass. Its step scatters from glass to glass by 0.6 to 1.2 V, depending on the layer, so only the mean of many is a prediction. A state's shares are as the DFT code divides it among the atoms, and another division would give other shares.", "zero_of_the_shifts": "The blank only adds HfO₂ to HfO₂, which should shift nothing, yet its vacuum step lies 0.21 ± 0.05 V from that of the stack with no layer, for an unknown cause. So the zero of these shifts is unsure by about that much, and those from the blank were mostly more negative than the measured ones.", "threshold_shift_of_all_cells_V": {"mean": -0.455, "standard_error": 0.08, "cells": 128, "mean_from_the_stack_with_no_layer": -0.241}, "r2SCAN": {"vacuum_step_hafnia_less_silica_eV": -0.735, "slab_gap_eV": 4.571, "highest_filled_state_shares": {"Si": 0.0, "O": 0.95, "Hf": 0.04, "Ca": 0.0}, "lowest_empty_state_shares": {"Si": 0.04, "O": 0.53, "Hf": 0.41, "Ca": 0.03}, "threshold_shift_V": -0.277, "largest_force_left_eV_per_angstrom": 0.314, "dopants": {"Ca": {"effective_coordination_number": 5.57, "oxygen_bond_angstrom": 2.38, "share_of_its_oxygens_on_Si": 0.35, "share_of_its_oxygens_on_Hf": 0.71}}, "Si_O_Si_bridges": 46, "oxygens_on_one_Si": 4, "O_O_bonds": 0}, "structure_from_the_learned_potentials": {"cell_angstrom": [10.5, 10.5, 27.0], "elements": "Si O Si Si Si O O O O Si O O Si O O O O O Si O O Si O O Si Si O Si O Si O O O O Si O O Si O Si O O O Si Si O Si Si Si O Si O O O Si O O O O O O O O Si O O O O O Si O O Hf O Hf O O O O O O Hf O O O Hf Hf O Hf O O Hf Hf Hf O O Hf O Hf O O Hf Hf Hf O Hf O O O Hf O O Hf Hf Hf O O O O O O Hf O O Hf O O O O O O O O O O Hf O O Hf Hf O O O O Ca Ca O O O Ca Ca O", "tags": "00001001110001000001110011011001110110111000011011000011100110111100100022121212221221212222211121112112212222112212212112211122222111111211111111111111", "positions_angstrom": [[8.664, 9.329, 6.02], [10.185, 8.838, 5.959], [7.684, 6.596, 5.873], [7.259, 2.282, 8.298], [7.769, 8.66, 11.377], [2.057, 10.131, 5.941], [5.978, 1.662, 7.505], [2.488, 5.327, 10.821], [3.757, 6.967, 12.283], [2.841, 2.376, 8.863], [9.453, 3.037, 5.026], [3.985, 9.291, 7.416], [4.941, 5.082, 6.046], [10.027, 10.298, 9.311], [10.035, 4.465, 7.275], [1.264, 8.725, 8.004], [8.048, 9.364, 7.54], [1.68, 3.224, 8.072], [7.469, 8.053, 8.339], [5.711, 0.702, 12.372], [3.643, 7.431, 9.563], [2.386, 0.386, 11.133], [6.226, 5.941, 5.53], [8.746, 0.332, 5.409], [5.26, 4.416, 9.009], [3.784, 6.329, 10.783], [8.416, 2.32, 7.183], [8.962, 0.639, 10.215], [4.157, 3.251, 9.076], [5.539, 1.998, 5.959], [4.389, 0.881, 5.689], [0.077, 5.847, 12.05], [0.191, 7.959, 10.434], [7.702, 1.23, 9.426], [3.386, 0.126, 6.73], [2.566, 1.806, 10.37], [0.294, 4.809, 9.677], [2.026, 5.938, 5.893], [8.441, 10.146, 11.381], [5.201, 10.025, 11.455], [6.742, 3.707, 8.934], [6.88, 1.986, 5.036], [7.811, 8.13, 5.271], [4.512, 8.522, 8.717], [0.859, 4.606, 8.189], [9.695, 1.925, 10.859], [0.135, 2.053, 12.165], [1.22, 8.806, 6.383], [0.984, 4.859, 11.123], [5.058, 5.394, 10.308], [9.922, 4.499, 5.646], [8.8, 5.603, 5.25], [1.813, 5.718, 7.494], [5.887, 7.891, 8.198], [10.359, 7.472, 11.96], [0.911, 3.492, 12.001], [6.218, 8.714, 11.828], [4.932, 5.23, 7.649], [3.539, 5.602, 5.427], [1.993, 9.771, 10.08], [1.12, 0.717, 12.112], [0.9, 5.006, 5.13], [4.932, 9.72, 9.846], [0.677, 9.154, 9.433], [7.904, 8.052, 9.875], [8.786, 7.778, 12.309], [4.967, 3.49, 5.735], [1.839, 7.519, 5.64], [0.866, 8.069, 13.073], [8.409, 1.913, 5.612], [7.998, 6.759, 7.487], [3.024, 1.074, 7.974], [6.387, 5.321, 20.448], [7.499, 3.571, 20.158], [5.035, 10.457, 17.819], [10.22, 0.068, 19.96], [0.902, 1.841, 18.267], [7.829, 1.822, 21.972], [6.216, 3.822, 16.254], [5.02, 1.818, 21.924], [10.219, 3.564, 19.956], [3.723, 0.068, 21.547], [2.633, 9.114, 14.708], [2.251, 0.067, 20.155], [7.5, 0.073, 20.158], [2.235, 8.869, 16.722], [1.135, 1.818, 20.437], [3.554, 10.153, 11.999], [1.137, 8.818, 20.44], [2.578, 8.819, 21.97], [2.578, 1.821, 21.963], [8.975, 3.568, 21.545], [1.137, 5.317, 20.438], [2.042, 1.864, 16.392], [6.085, 10.27, 16.106], [0.898, 10.495, 16.379], [6.388, 8.822, 20.446], [6.253, 7.06, 16.273], [10.066, 7.097, 17.849], [8.833, 3.972, 15.954], [4.971, 0.071, 19.964], [4.846, 7.056, 17.73], [2.211, 5.322, 16.6], [8.974, 0.07, 21.547], [7.831, 5.319, 21.974], [2.615, 7.235, 13.933], [10.272, 1.819, 21.916], [5.021, 5.32, 21.923], [2.249, 7.068, 20.156], [6.384, 1.821, 20.447], [8.781, 10.286, 16.033], [8.751, 7.078, 16.224], [3.723, 7.067, 21.548], [3.721, 3.568, 21.547], [9.946, 0.104, 17.801], [10.218, 7.067, 19.956], [5.021, 8.818, 21.92], [3.737, 8.741, 18.022], [2.578, 5.318, 21.969], [9.934, 2.02, 13.586], [8.879, 1.861, 17.804], [8.977, 7.069, 21.548], [7.831, 8.825, 21.974], [3.385, 3.364, 16.655], [4.983, 3.698, 17.797], [3.481, 7.014, 15.991], [4.97, 7.069, 19.963], [10.273, 5.316, 21.913], [4.97, 3.568, 19.965], [2.25, 3.57, 20.152], [10.273, 8.814, 21.916], [0.874, 3.634, 16.273], [0.893, 8.847, 18.341], [6.249, 8.781, 18.284], [5.812, 1.82, 18.22], [7.548, 8.768, 16.607], [1.039, 7.171, 16.446], [7.499, 7.072, 20.164], [9.978, 3.574, 17.789], [7.528, 5.389, 16.66], [3.441, 0.436, 16.772], [8.875, 8.82, 18.136], [3.703, 5.415, 18.002], [2.221, 1.527, 14.514], [10.468, 4.17, 14.294], [0.506, 10.358, 14.19], [0.916, 5.318, 18.252], [1.901, 5.482, 14.51], [8.88, 5.33, 18.156], [7.552, 1.843, 16.018], [4.156, 0.387, 14.216], [6.207, 5.379, 18.314]]}, "structure_after_r2SCAN": {"cell_angstrom": [10.5, 10.5, 27.0], "elements": "Si O Si Si Si O O O O Si O O Si O O O O O Si O O Si O O Si Si O Si O Si O O O O Si O O Si O Si O O O Si Si O Si Si Si O Si O O O Si O O O O O O O O Si O O O O O Si O O Hf O Hf O O O O O O Hf O O O Hf Hf O Hf O O Hf Hf Hf O O Hf O Hf O O Hf Hf Hf O Hf O O O Hf O O Hf Hf Hf O O O O O O Hf O O Hf O O O O O O O O O O Hf O O Hf Hf O O O O Ca Ca O O O Ca Ca O", "tags": "00001001110001000001110011011001110110111000011011000011100110111100100022121212221221212222211121112112212222112212212112211122222111111211111111111111", "positions_angstrom": [[8.664, 9.329, 6.02], [10.185, 8.838, 5.959], [7.684, 6.596, 5.873], [7.259, 2.282, 8.298], [7.876, 8.675, 11.373], [2.057, 10.131, 5.941], [5.978, 1.662, 7.505], [2.594, 5.323, 10.767], [3.832, 7.145, 12.135], [2.872, 2.404, 8.83], [9.453, 3.037, 5.026], [3.985, 9.291, 7.416], [4.941, 5.082, 6.046], [10.122, 10.392, 9.307], [10.035, 4.465, 7.275], [1.264, 8.725, 8.004], [8.048, 9.364, 7.54], [1.68, 3.224, 8.072], [7.469, 8.053, 8.339], [5.948, 0.88, 12.005], [3.618, 7.423, 9.482], [2.484, 0.467, 11.102], [6.226, 5.941, 5.53], [8.746, 0.332, 5.409], [5.293, 4.431, 9.002], [3.844, 6.373, 10.725], [8.416, 2.32, 7.183], [9.023, 0.683, 10.222], [4.195, 3.261, 9.045], [5.539, 1.998, 5.959], [4.389, 0.881, 5.689], [0.33, 5.968, 12.099], [0.278, 8.049, 10.469], [7.756, 1.253, 9.426], [3.386, 0.126, 6.73], [2.595, 1.88, 10.338], [0.315, 4.889, 9.675], [2.026, 5.938, 5.893], [8.558, 10.147, 11.361], [5.335, 10.101, 11.321], [6.766, 3.716, 8.917], [6.88, 1.986, 5.036], [7.811, 8.13, 5.271], [4.512, 8.522, 8.717], [0.859, 4.606, 8.189], [9.713, 1.963, 10.933], [0.223, 2.123, 12.171], [1.22, 8.806, 6.383], [1.076, 4.942, 11.085], [5.129, 5.438, 10.278], [9.922, 4.499, 5.646], [8.8, 5.603, 5.25], [1.813, 5.718, 7.494], [5.887, 7.891, 8.198], [10.514, 7.579, 12.013], [1.024, 3.538, 11.904], [6.318, 8.808, 11.813], [4.932, 5.23, 7.649], [3.539, 5.602, 5.427], [2.08, 9.822, 10.083], [1.244, 0.808, 12.117], [0.9, 5.006, 5.13], [4.991, 9.719, 9.775], [0.747, 9.22, 9.44], [7.943, 8.052, 9.869], [8.912, 7.808, 12.309], [4.967, 3.49, 5.735], [1.839, 7.519, 5.64], [1.045, 8.234, 13.088], [8.409, 1.913, 5.612], [7.998, 6.759, 7.487], [3.024, 1.074, 7.974], [7.492, 5.701, 20.255], [8.604, 3.951, 19.965], [6.124, 10.848, 17.578], [11.326, 0.449, 19.767], [1.979, 2.171, 18.13], [8.935, 2.202, 21.779], [7.307, 4.192, 16.028], [6.126, 2.199, 21.731], [11.324, 3.944, 19.763], [4.828, 0.448, 21.354], [3.362, 9.417, 14.465], [3.356, 0.448, 19.962], [8.606, 0.454, 19.965], [3.31, 9.214, 16.539], [2.241, 2.198, 20.244], [3.727, 10.331, 11.92], [2.242, 9.199, 20.246], [3.684, 9.2, 21.776], [3.683, 2.201, 21.77], [10.08, 3.949, 21.352], [2.242, 5.697, 20.245], [3.067, 2.198, 16.327], [7.27, 10.667, 15.966], [1.98, 10.856, 16.304], [7.493, 9.203, 20.253], [7.281, 7.439, 16.109], [11.152, 7.466, 17.612], [9.938, 4.314, 15.814], [6.076, 0.452, 19.771], [5.887, 7.437, 17.572], [3.336, 5.603, 16.487], [10.08, 0.451, 21.354], [8.937, 5.7, 21.781], [2.86, 7.547, 13.879], [11.378, 2.2, 21.723], [6.127, 5.7, 21.729], [3.355, 7.449, 19.963], [7.49, 2.202, 20.254], [9.922, 10.554, 15.821], [9.787, 7.435, 16.028], [4.829, 7.448, 21.355], [4.826, 3.949, 21.354], [11.003, 0.442, 17.664], [11.323, 7.448, 19.763], [6.126, 9.198, 21.726], [4.832, 9.184, 17.836], [3.683, 5.698, 21.775], [10.2, 2.153, 13.666], [9.948, 2.185, 17.569], [10.082, 7.449, 21.354], [8.936, 9.205, 21.78], [4.466, 3.699, 16.473], [6.107, 4.059, 17.589], [4.407, 7.398, 16.002], [6.075, 7.449, 19.77], [11.378, 5.697, 21.72], [6.075, 3.949, 19.771], [3.355, 3.95, 19.958], [11.378, 9.194, 21.722], [1.954, 3.966, 16.298], [2.003, 9.121, 18.137], [7.322, 9.172, 18.103], [6.863, 2.195, 18.052], [8.595, 9.112, 16.445], [1.954, 7.654, 15.991], [8.604, 7.452, 19.97], [10.978, 3.926, 17.649], [8.604, 5.758, 16.456], [4.564, 0.787, 16.349], [9.947, 9.17, 17.967], [4.833, 5.726, 17.864], [2.752, 2.088, 14.408], [11.672, 4.054, 14.261], [1.081, 10.56, 14.299], [2.034, 5.828, 18.048], [2.844, 5.648, 14.451], [9.963, 5.714, 17.965], [8.713, 2.213, 15.634], [4.655, 0.836, 13.904], [7.322, 5.74, 18.111]]}, "run_times": ["melt and quench of 2 cells with the learned potential PET-MAD, 64 runs (152 atoms): 1,801 to 5,402 s each on 4 vCPUs (AMD EPYC, Intel Xeon).", "r²SCAN relaxation, 128 runs (152 atoms): 85 to 883 s each on 16 vCPUs (AMD EPYC, Intel Xeon).", "HSE06 single point, 4 runs (152 atoms): 352 to 643 s each on 16 vCPUs (AMD EPYC, Intel Xeon)."]}